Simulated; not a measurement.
{"formula": "InTe", "space_group": "Pm-3m", "property": "relaxed structure and formation energy", "method": {"name": "r²SCAN+rVV10", "program": "dft", "known_error": "On compounds with a large volume per atom in our tests, it missed measured formation enthalpies by 0.06 eV per atom and volumes by 1.7% on average. Its competing phases and elements may have used any of our builds. Put on one zero, their energies agreed within 0.13 meV per atom in nine of ten, but about one magnetic run in fifty ended in another state."}, "notes": ["A learned potential took the relaxation's first steps, and DFT finished it. No distortion of lower symmetry was looked for, except any that an order of spins or orbitals brings, so the crystal may be unstable against one.", "The values with spin–orbit coupling rest on a further run, with no atom moved. All the others leave it out.", "The hull is built from a list of measured and predicted phases of these elements, in the same method. Most of those were relaxed by a learned potential and then loosely by DFT, which in a few left the potential's cell as it was.", "The states at the Fermi level are averaged over about 0.1 eV.", "The formation energy is relative to fcc In and trigonal Te."], "values": {"formation_energy_eV_per_atom": -0.116, "energy_above_hull_meV_per_atom": 322, "cohesive_energy_eV_per_atom": 2.69, "band_gap_eV": 0.0, "states_at_fermi_level_per_eV_per_atom": 0.58, "unenhanced_sommerfeld_coefficient_mJ_per_K2_per_mol_of_atoms": 1.37, "density_g_per_cm3": 7.17, "volume_Å3_per_atom": 28.07, "magnetic_order": "none", "formation_energy_with_spin_orbit_eV_per_atom": -0.119, "band_gap_with_spin_orbit_eV": 0.0, "states_at_fermi_level_with_spin_orbit_per_eV_per_atom": 0.63, "dimensions_of_bonding": 3, "is_polar": false, "nearest_neighbours_Å": {"In–Te": 3.32}, "neighbours": {"In": "8 Te at 3.32 Å [InTe₈ cube]", "Te": "8 In at 3.32 Å"}, "shortest_distances_of_other_pairs_Å": {"In–In": 3.83}, "lowest_mixture_of_other_formulas": [{"formula": "In4Te3", "space_group": "Pnnm", "share_of_atoms": 0.553, "formation_energy_eV_per_atom": -0.377, "structure_is_from": "the Materials Project"}, {"formula": "In7Te10", "space_group": "R32", "share_of_atoms": 0.447, "formation_energy_eV_per_atom": -0.424, "structure_is_from": "the Materials Project"}], "energy_above_that_mixture_meV_per_atom": 282}, "measured": ["Measured on InTe (tetragonal TlSe-type, I4/mcm): band gap 0.4 eV (77 K, scanning tunnelling spectroscopy).", "Measured on InTe (I4/mcm): band gap 0.22 eV (polycrystal, optical absorption).", "Measured on InTe (tetragonal, I4/mcm): density 6.29 g/cm³.", "Measured on InTe (I4/mcm): density 6.29 g/cm³ (298 K).", "Measured on InTe (I4/mcm): formation enthalpy -17.2 kcal/mol (298 K).", "Measured on InTe (I4/mcm): formation enthalpy -71.2 kJ/mol (298.15 K, direct synthesis in a calorimetric bomb).", "Measured on InTe (Fm-3m): volume 29.22 Å³/atom (diffraction)."], "structure": {"cell": {"a": 3.829}, "sites": [["In", "1a", 0, 0, 0], ["Te", "1b", 0.5, 0.5, 0.5]], "relaxed_in": "r²SCAN+rVV10", "before_relaxation": {"source": "a calculated one from the Materials Project", "space_group": "Pm-3m", "cell": {"a": 3.882}, "sites": [["In", "1a", 0, 0, 0], ["Te", "1b", 0.5, 0.5, 0.5]]}}, "notes_on_the_results": {"notes": ["Through its 8 Te, In shares faces with 6 In, edges with 12 In, and corners with 8 In.", "The crystal lies 322 meV per atom above another structure of this formula, one built by analogy with a form of InSe, in space group R3m. That structure has a formation energy of −0.439 eV per atom and 35.7 Å³ per atom, and is listed with 4 atoms in its primitive cell. On its own mesh of k-points, that structure's gap is 0.7 eV in r²SCAN+rVV10 (a full calculation, which looks between those k-points, may find it up to 1 eV narrower, or closed).", "No moments survive from a start with parallel spins."]}, "run_times": {"relaxation_and_ground_state": ["r²SCAN+rVV10 single point, 3 runs (2 atoms): from 3 s (11×11×11 k-mesh, light settings) to 5 s (256 k-points, spin-polarised) on 4 vCPUs, summing to 12 s.", "r²SCAN+rVV10 relaxation, 2 runs (2 atoms, 4 steps): 5 s (1,458 k-points) and 9 s (3,456 k-points) on 4 vCPUs.", "r²SCAN+rVV10 single point with band energies (2 atoms, 864 k-points, bands at 140 k-points): 5 s on 4 vCPUs (AMD EPYC).", "r²SCAN+rVV10 single point with density of states (2 atoms, 2,916 k-points): 7 s on 4 vCPUs (AMD EPYC).", "r²SCAN+rVV10+SOC single point with density of states (2 atoms, 2,916 k-points): 5 s on 16 vCPUs (AMD EPYC).", "Together these used 3.9 vCPU-minutes."]}}